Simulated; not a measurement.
{"material": "amorphous SiO₂/largely crystalline HfO₂ with an oxide layer of 50% Ba and 50% Nd", "family": "dipole layers between amorphous silica and largely crystalline hafnia", "design": {"dopant": "Ba", "codopant": "Nd", "share": 50}, "added_cations_1e14_per_cm2": {"Ba": 3.63, "Nd": 3.63}, "method": "Learned potentials made this structure. NEP89 quenched the two films, and PET-MAD relaxed them, and then, with every mass set to 25 u, melted the middle of the stack at 5000 K, held it at 3200 K for 4.5 ps, cooled it to 1400 K in 9 ps and then to 100 K, and relaxed it. r²SCAN in our DFT code at 500 eV (PAW, Γ point, dipole correction) then relaxed it for up to 12 steps, towards 0.12 eV/Å. Atoms tagged 0 stayed where the potentials put them, and those tagged 2 moved as one body. The undoped stacks' and crystalline oxides' values were calculated beforehand in our DFT code, with the same PAW files. A threshold shift is the vacuum step of a blank, which is the same stack with a layer of HfO₂, less this stack's. The learned potential is poor for open 4f shells, so it melted La in place of Nd, and only the DFT relaxation tells the two apart. There Nd is trivalent, with its 4f electrons held in the core, so their levels are left out of the gap.", "check_against_measurements": "This method missed its check: for six elements, differences between mean shifts were 0.32 V off, where 0.25 was allowed and predicting no change gives 0.44. That supports a large change's direction, and not its size. The other quantities are unchecked. No measured shift was compared for Ba. No measured shift was compared for Nd.", "limits": "There is no silicon channel, gate metal or fixed charge, and the layer was put at the interface by hand. The potentials have no explicit long-range electrostatics. PET-MAD's energies favour large dipoles more than r²SCAN's do, so it probably exaggerates differences between layers. The slab's free faces can set its gap. The melt's height is fixed by an assumed volume for each oxide, which the added thickness mostly repeats.", "note": "This is one small glass. Its step scatters from glass to glass by 0.6 to 1.2 V, depending on the layer, so only the mean of many is a prediction. A state's shares are as our DFT code divides it among the atoms, and another division would give other shares.", "caution": "Some of these results are doubtful; see the notes after them.", "zero_of_the_shifts": "The blank only adds HfO₂ to HfO₂, which should shift nothing, yet its vacuum step lies 0.26 ± 0.05 V from that of the stack with no layer, for an unknown cause. So the zero of these shifts is unsure by about that much, and those from the blank were mostly more negative than the measured ones.", "threshold_shift_of_all_cells_V": {"mean": -1.04, "standard_error": 0.076, "cells": 128, "mean_from_the_stack_with_no_layer": -0.775}, "r2SCAN": {"vacuum_step_hafnia_less_silica_eV": -0.592, "slab_gap_eV": 4.109, "highest_filled_state_shares": {"O": 0.91, "Si": 0.0, "Hf": 0.01, "Ba": 0.03, "Nd": 0.05}, "lowest_empty_state_shares": {"O": 0.59, "Si": 0.07, "Hf": 0.14, "Ba": 0.09, "Nd": 0.1}, "threshold_shift_V": -0.796, "largest_force_left_eV_per_angstrom": 0.629, "dopants": {"Ba": {"effective_coordination_number": 4.99, "oxygen_bond_angstrom": 2.665, "share_of_its_oxygens_on_Si": 0.59, "share_of_its_oxygens_on_Hf": 0.35}, "Nd": {"effective_coordination_number": 4.87, "oxygen_bond_angstrom": 2.322, "share_of_its_oxygens_on_Si": 0.55, "share_of_its_oxygens_on_Hf": 0.5}}, "Si_O_Si_bridges": 40, "oxygens_on_one_Si": 16, "O_O_bonds": 0}, "structure_from_the_learned_potentials": {"cell_angstrom": [10.5, 10.5, 30.0], "elements": "O O O Si O O Si Si O O O O O O Si O O Si Si O O O Si O O Si Si Si Si O O O Si Si O O O O O O O O O Si O Si O O O O O O Si Si Si O Si O Si O Si O O Si O Si Si O O O O O O O Hf O O O Hf O O O Hf O O O O Hf Hf Hf O Hf Hf Hf O Hf Hf O Hf O Hf Hf O O O Hf Hf O O O O O Hf O O O Hf O O O Hf Hf O Hf O Hf Hf O O O O O O O O O Hf O O O O O O O O Ba O O Nd O Ba Ba O O O Nd O O Nd Nd O Ba", "tags": "001010111011001110000110000011110101011110001100110011000111111100001100212122211211121222112121112111212212211112122212222121111112221122221212111111111111111111", "positions_angstrom": [[1.993, 1.491, 9.084], [4.124, 2.274, 7.687], [10.124, 6.566, 14.858], [9.264, 4.665, 6.163], [8.639, 9.096, 10.443], [5.684, 2.677, 5.656], [4.77, 8.924, 9.358], [6.492, 7.299, 13.824], [8.157, 1.078, 10.466], [8.797, 4.752, 7.717], [7.303, 8.033, 12.481], [0.928, 5.749, 9.83], [2.145, 7.383, 8.147], [10.11, 0.345, 8.839], [5.91, 6.163, 9.659], [9.464, 0.376, 12.666], [3.536, 3.487, 9.917], [0.971, 0.713, 8.077], [4.201, 2.12, 6.081], [4.209, 0.537, 5.719], [8.827, 8.846, 6.172], [1.413, 10.243, 18.758], [8.667, 10.425, 9.446], [0.707, 1.694, 6.794], [6.186, 9.282, 6.152], [2.077, 8.446, 6.914], [9.853, 7.606, 6.482], [4.667, 9.713, 6.54], [1.516, 3.181, 13.089], [3.429, 9.499, 14.474], [9.361, 5.459, 11.941], [6.52, 4.743, 9.072], [0.854, 7.152, 9.112], [9.6, 3.973, 11.431], [7.365, 2.613, 7.786], [4.98, 5.792, 10.907], [4.688, 10.034, 8.129], [3.424, 9.107, 10.276], [2.536, 7.104, 15.022], [0.935, 8.249, 10.372], [3.2, 1.61, 16.74], [10.065, 7.369, 8.109], [2.804, 2.816, 5.508], [7.881, 3.848, 8.704], [5.981, 9.232, 10.416], [8.253, 1.338, 12.098], [1.689, 9.894, 7.519], [1.978, 3.761, 7.785], [2.514, 7.846, 12.461], [7.277, 6.922, 10.117], [3.549, 8.567, 6.239], [7.71, 10.076, 8.176], [2.808, 3.024, 17.411], [2.144, 8.921, 11.239], [2.926, 2.761, 8.654], [8.186, 3.61, 5.49], [1.425, 3.113, 6.4], [5.071, 7.37, 8.841], [0.523, 0.244, 13.19], [0.451, 9.719, 14.414], [7.258, 8.342, 10.869], [8.758, 2.895, 12.356], [6.826, 1.278, 12.783], [3.365, 7.99, 13.937], [9.304, 6.249, 5.746], [7.235, 2.443, 6.164], [7.643, 9.903, 6.565], [7.726, 0.898, 5.874], [8.824, 3.666, 10.003], [0.682, 3.503, 11.642], [0.268, 4.088, 5.829], [0.856, 7.983, 5.931], [8.29, 4.835, 24.458], [9.378, 8.35, 20.778], [1.745, 3.082, 24.082], [9.386, 4.892, 20.789], [8.287, 1.336, 24.454], [0.274, 10.083, 22.696], [9.66, 8.332, 22.983], [4.101, 1.34, 20.715], [9.385, 1.312, 20.903], [0.272, 3.084, 22.695], [5.416, 8.258, 19.251], [9.381, 10.232, 18.852], [6.765, 9.662, 18.597], [2.997, 10.09, 22.499], [4.152, 8.363, 20.868], [1.746, 10.083, 24.084], [1.746, 6.582, 24.078], [6.997, 6.583, 24.086], [3.972, 3.398, 18.592], [2.836, 3.016, 20.422], [4.412, 8.335, 22.98], [2.845, 10.1, 20.318], [3.04, 8.335, 24.45], [7.957, 10.072, 20.328], [8.023, 6.608, 20.411], [6.831, 8.301, 20.718], [6.993, 3.082, 24.082], [9.323, 6.604, 18.843], [5.455, 4.917, 19.273], [0.167, 8.334, 19.066], [0.597, 1.334, 24.51], [3.079, 3.404, 12.797], [3.04, 4.832, 24.448], [9.66, 1.333, 22.983], [0.121, 4.916, 19.052], [5.849, 8.337, 24.51], [5.522, 3.082, 22.692], [4.023, 9.695, 18.65], [1.65, 4.725, 20.44], [1.128, 1.692, 13.616], [7.967, 3.111, 20.317], [2.999, 6.585, 22.494], [4.88, 7.489, 13.609], [5.525, 6.585, 22.696], [4.407, 1.332, 22.982], [0.599, 4.836, 24.508], [1.588, 1.386, 20.708], [8.248, 10.083, 22.499], [6.995, 10.083, 24.082], [9.658, 4.834, 22.983], [8.29, 8.333, 24.456], [1.239, 5.531, 15.624], [0.599, 8.33, 24.509], [2.703, 6.584, 20.351], [0.141, 1.333, 19.34], [0.995, 4.326, 14.092], [1.354, 6.61, 18.81], [10.499, 4.9, 17.026], [4.139, 6.574, 18.929], [8.247, 6.583, 22.5], [0.274, 6.582, 22.688], [5.848, 4.833, 24.507], [6.843, 4.886, 20.733], [1.658, 8.389, 20.526], [4.411, 4.833, 22.978], [5.846, 1.332, 24.509], [2.993, 3.079, 22.495], [3.039, 1.335, 24.458], [4.156, 4.743, 20.854], [8.244, 3.087, 22.498], [7.189, 8.031, 15.066], [5.526, 10.084, 22.69], [2.664, 4.279, 16.442], [6.187, 3.97, 12.278], [6.718, 3.492, 18.618], [0.231, 8.528, 17.078], [5.519, 1.264, 18.252], [6.631, 6.558, 18.734], [8.292, 9.956, 16.252], [4.739, 1.187, 14.39], [1.489, 10.214, 11.953], [6.968, 1.342, 20.236], [1.562, 2.843, 18.513], [2.011, 9.607, 16.438], [6.325, 1.013, 16.231], [9.513, 3.044, 18.968], [9.795, 7.402, 12.986], [2.718, 5.153, 11.074], [6.849, 5.739, 13.886], [8.151, 5.84, 16.444]]}, "structure_after_r2SCAN": {"cell_angstrom": [10.5, 10.5, 30.0], "elements": "O O O Si O O Si Si O O O O O O Si O O Si Si O O O Si O O Si Si Si Si O O O Si Si O O O O O O O O O Si O Si O O O O O O Si Si Si O Si O Si O Si O O Si O Si Si O O O O O O O Hf O O O Hf O O O Hf O O O O Hf Hf Hf O Hf Hf Hf O Hf Hf O Hf O Hf Hf O O O Hf Hf O O O O O Hf O O O Hf O O O Hf Hf O Hf O Hf Hf O O O O O O O O O Hf O O O O O O O O Ba O O Nd O Ba Ba O O O Nd O O Nd Nd O Ba", "tags": "001010111011001110000110000011110101011110001100110011000111111100001100212122211211121222112121112111212212211112122212222121111112221122221212111111111111111111", "positions_angstrom": [[1.993, 1.491, 9.084], [4.124, 2.274, 7.687], [9.818, 6.305, 14.647], [9.264, 4.665, 6.163], [8.617, 9.069, 10.428], [5.684, 2.677, 5.656], [4.762, 8.924, 9.354], [6.313, 6.881, 13.491], [8.113, 1.052, 10.435], [8.797, 4.752, 7.717], [7.314, 7.868, 12.438], [0.987, 5.821, 9.938], [2.145, 7.383, 8.147], [10.11, 0.345, 8.839], [5.861, 6.177, 9.572], [9.484, 0.328, 12.565], [3.565, 3.476, 9.908], [0.971, 0.713, 8.077], [4.201, 2.12, 6.081], [4.209, 0.537, 5.719], [8.827, 8.846, 6.172], [1.084, 9.645, 18.213], [8.669, 10.406, 9.442], [0.707, 1.694, 6.794], [6.186, 9.282, 6.152], [2.077, 8.446, 6.914], [9.853, 7.606, 6.482], [4.667, 9.713, 6.54], [1.47, 3.18, 13.008], [3.453, 9.248, 14.174], [9.319, 5.381, 11.759], [6.508, 4.726, 9.049], [0.854, 7.152, 9.112], [9.553, 3.869, 11.395], [7.365, 2.613, 7.786], [4.864, 5.79, 10.746], [4.688, 10.034, 8.129], [3.41, 9.105, 10.272], [2.503, 6.916, 14.801], [0.864, 8.371, 10.239], [2.866, 1.105, 16.23], [10.065, 7.369, 8.109], [2.804, 2.816, 5.508], [7.881, 3.848, 8.704], [5.953, 9.202, 10.445], [8.243, 1.271, 12.074], [1.689, 9.894, 7.519], [1.978, 3.761, 7.785], [2.316, 7.682, 12.277], [7.234, 6.921, 10.025], [3.549, 8.567, 6.239], [7.71, 10.076, 8.176], [2.451, 2.519, 16.899], [2.08, 8.907, 11.165], [2.926, 2.761, 8.654], [8.186, 3.61, 5.49], [1.425, 3.113, 6.4], [5.07, 7.412, 8.75], [0.513, 0.24, 13.148], [0.424, 9.655, 14.319], [7.244, 8.3, 10.847], [8.685, 2.835, 12.337], [6.826, 1.104, 12.745], [3.31, 7.742, 13.68], [9.304, 6.249, 5.746], [7.235, 2.443, 6.164], [7.643, 9.903, 6.565], [7.726, 0.898, 5.874], [8.807, 3.547, 9.961], [0.624, 3.378, 11.541], [0.268, 4.088, 5.829], [0.856, 7.983, 5.931], [7.918, 4.191, 23.872], [9.022, 7.711, 20.206], [1.374, 2.438, 23.496], [9.013, 4.234, 20.189], [7.916, 0.692, 23.868], [-0.098, 9.439, 22.111], [9.289, 7.688, 22.398], [3.726, 0.682, 20.124], [9.024, 0.63, 20.303], [-0.1, 2.44, 22.109], [5.087, 7.63, 18.656], [9.079, 9.51, 18.231], [6.4, 9.083, 18.034], [2.625, 9.446, 21.913], [3.803, 7.751, 20.264], [1.374, 9.439, 23.499], [1.375, 5.938, 23.492], [6.625, 5.939, 23.5], [3.623, 2.766, 18.092], [2.456, 2.379, 19.864], [4.04, 7.691, 22.395], [2.501, 9.462, 19.757], [2.669, 7.691, 23.865], [7.617, 9.415, 19.736], [7.691, 5.979, 19.822], [6.473, 7.663, 20.127], [6.621, 2.438, 23.497], [9.04, 5.99, 18.275], [5.126, 4.289, 18.716], [-0.131, 7.665, 18.454], [0.226, 0.69, 23.925], [3.045, 3.223, 12.647], [2.669, 4.188, 23.863], [9.288, 0.689, 22.397], [-0.24, 4.208, 18.48], [5.477, 7.693, 23.925], [5.15, 2.438, 22.107], [3.673, 9.093, 18.048], [1.266, 4.067, 19.919], [1.017, 1.721, 13.616], [7.587, 2.462, 19.743], [2.627, 5.941, 21.909], [4.721, 7.161, 13.137], [5.153, 5.941, 22.11], [4.036, 0.688, 22.397], [0.228, 4.192, 23.922], [1.205, 0.759, 20.148], [7.876, 9.44, 21.914], [6.624, 9.439, 23.497], [9.286, 4.19, 22.398], [7.919, 7.689, 23.87], [0.947, 5.483, 15.623], [0.228, 7.686, 23.923], [2.373, 5.883, 19.754], [-0.219, 0.682, 18.763], [1.107, 4.565, 13.756], [1.083, 5.809, 18.152], [10.107, 4.27, 16.463], [3.816, 5.944, 18.346], [7.875, 5.939, 21.914], [-0.097, 5.939, 22.103], [5.476, 4.189, 23.922], [6.483, 4.249, 20.187], [1.315, 7.682, 19.873], [4.04, 4.189, 22.393], [5.474, 0.689, 23.923], [2.622, 2.435, 21.91], [2.667, 0.691, 23.873], [3.786, 4.134, 20.276], [7.872, 2.443, 21.913], [6.736, 7.392, 14.95], [5.155, 9.44, 22.104], [2.296, 3.85, 16.065], [5.907, 3.542, 11.646], [6.34, 2.837, 18.077], [0.388, 7.645, 16.542], [5.135, 0.668, 17.817], [6.316, 5.918, 18.172], [7.848, 9.538, 15.703], [4.454, 1.052, 13.974], [1.548, 10.218, 11.953], [6.607, 0.694, 19.69], [1.181, 2.252, 17.967], [2.007, 9.178, 16.067], [5.984, 0.589, 15.81], [9.128, 2.366, 18.376], [9.91, 7.188, 12.776], [2.717, 5.115, 11.169], [6.606, 5.33, 13.309], [7.781, 5.064, 15.789]]}, "notes_on_the_results": {"known_limit": "Where our DFT code holds a lanthanide's 4f shell in the core, it uses pslibrary's PAW files with an added f projector. That projector was set by agreement with VASP, so a repeat in VASP isn't wholly independent. "}, "run_times": ["melt and quench of 2 cells with the learned potential PET-MAD, 64 runs (162 atoms): 2,136 to 4,537 s each on 4 vCPUs (AMD EPYC, Intel Xeon).", "r²SCAN relaxation in our DFT code, 128 runs (162 atoms): 134 to 1,223 s each on 16 vCPUs (AMD EPYC, Intel Xeon).", "HSE06 single point in our DFT code, 4 runs (162 atoms): 414 to 756 s each on 16 vCPUs (AMD EPYC, Intel Xeon)."]}